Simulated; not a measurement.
{"step": "NH3* → NH2* + H*", "covered_by": "cymene*, 1 in the cell, or 0.6 a nm²", "abbreviations": {"cymene": "p-cymene, C10H14"}, "face": "Ru(10-15)", "about": "Part of a network of reactions for the thermal atomic layer deposition of Ru on itself. The slab was cut from the crystal at rev-vdW-DF2's lattice (a = 2.711, c = 4.276 Å), and is 7.2 Å thick, with its lowest 50% of atoms held. It has narrow (0001) terraces, between steps of both close-packed sorts. In rev-vdW-DF2's tests of this slab with Cl, CO and an adatom, a finer k-mesh than the energies' moved an energy of adsorption by up to 0.01 eV (0.6%), a wider cell (where the site was the same) by 0.01 eV (0.6%), and more held layers by 0.13 eV (7.0%), where the percentages are of those energies' mean size.", "method": "Plane-wave PAW DFT in our DFT code. rev-vdW-DF2 made the structures and vibrations, from starts that learned potentials proposed, and r²SCAN+rVV10, optB88-vdW and RPBE are single points on those structures. optB88-vdW is close kin to rev-vdW-DF2, so their agreement shows little. RPBE has no dispersion, so it binds large fragments too weakly, to the slab and to each other. A star marks what is adsorbed. Energies are electronic, with no zero-point energy unless they say so. PET-MAD ran with D3 dispersion. The slab is Ru100, with its lowest 50 atoms held, in a cell of 1.69 nm² by 25 Å, with a dipole correction. Its k-mesh is 2×2 shifted for structures and 2×2 shifted for energies, which are extrapolated from a Gaussian smearing of 0.2 eV. Each energy had a search for lower electronic states. rev-vdW-DF2's also tested for a magnet, and the other methods have spin only where it found one. In a bond or a structure the slab's atoms are marked (s) and the layer's (l), and z is from the slab's highest atom under the layer alone. Atoms count as bonded within 1.22 times the sum of their covalent radii plus 0.1 Å, and hollows of different stacking aren't told apart. Wavenumbers are with the slab held still, so by the reduced mass the stretch of a bond to one of its atoms is too low, by up to about half where that atom is much the lighter. The layer is held still too, so the stretch of a heavy atom's bond to one of its light atoms can be several times too low. The layer's copies are spectators, and whatever the equation names is added to them. Every structure has that same count, which stay whole on the slab but are arranged anew, and its energy is taken against the layer alone, as its own search arranged it, which needn't be the lowest way. What is added can squeeze the spectators into the rest of a small cell, which can cost more than on a wide face at this coverage. Only a metal atom that is added, bare or in a complex, may bond to spectators, and not if one of its ligands is their like. Any other bond to one counts as another species, and so as another step. Whether such a layer would form, or last at a process's temperature, isn't tested here. Each reactant and product is at its lowest found, in a cell of its own with the whole layer.", "the_layer_alone_in_rev-vdW-DF2": {"copies_by_their_bonds": {"C to 1 Ru (×5); H to 1 Ru": 1}}, "search": "The learned potential PET-MAD began 18 scans and 40 guesses with the bonds half made, tried tops in 112 further arrangements of the spectators, and refined the lowest. DFT tried 3 of its lowest paths, and a lower one may exist. Moves between sites, of the spectators too, are taken to be faster than the step.", "known_errors": ["Against 15 barriers of small molecules on Ru, Rh, Ir and NiAl, derived from measurements (three are those of functionals that match molecular beams, one of them RPBE), the mean absolute error was 0.41 eV (46% of the mean size) in rev-vdW-DF2, 0.50 (55%) in r²SCAN+rVV10, 0.35 (39%) in optB88-vdW and 0.16 (18%) in RPBE. On average rev-vdW-DF2 put the 7 from the gas 0.56 eV (77%) too low, the 5 splittings on the surface 0.29 eV (31%) too low and the 3 recombinations 0.28 eV (22%) too high. In rev-vdW-DF2, 29 differences between them of over 0.2 eV (0.87 on average) were 58% off, and 86% had the right sign. So rev-vdW-DF2 missed our pass mark (0.2 eV and 25%, with differences under 50% off and 85% right in sign). RPBE met it. Trends between faces are barely tested. No measured case had a halogen, a precursor or a large ligand, or was on Mo or a silicide.", "That check is of clean faces. Among spectators only two values were checked, water's binding among O on Ru and CO's barrier to burning among O on Rh (with 0.44 of a layer, against the measured 0.5), and the mean absolute error was 0.18 eV (20% of the mean size) in rev-vdW-DF2, 0.33 (37%) in r²SCAN+rVV10, 0.18 (21%) in optB88-vdW and 0.27 (30%) in RPBE. These are too few for a pass.", "A lower arrangement may exist. A fragment that is no step's reactant has seldom had such a start.", "Of 161 random states and tops on covered faces, a search twice as long from another seed found one lower by over 0.1 eV for 29 (18%), by 1.12 eV at most, and only a higher one for 25. It found one for 1 of the 2 that had none.", "In 14 random cases with no spin in the narrower cells, VASP's r²SCAN+rVV10 gave the saddles' heights over their two ends within 0.008 eV of this program's on average (1.0% of their mean size), and 0.04 eV at worst."], "outcome": "The top is a saddle that was converged on DFT's forces, with a negative curvature along its mode. DFT relaxations from its two sides gave the structures before and after it. Those could stop at 0.05 eV/Å, so either may be a shelf and no true minimum.", "top_above_the_reactants_eV": {"covered": {"rev-vdW-DF2": 0.86, "r²SCAN+rVV10": 0.91, "optB88-vdW": 0.88, "RPBE": 0.94, "range": "0.08 eV, 9% of their mean size (0.05 eV without RPBE)"}, "clean": {"rev-vdW-DF2": 0.84, "r²SCAN+rVV10": 0.86, "optB88-vdW": 0.89, "RPBE": 0.94}}, "top_above_the_free_molecule_eV": {"covered": {"rev-vdW-DF2": -0.35, "r²SCAN+rVV10": -0.42, "optB88-vdW": -0.34, "RPBE": 0.23, "range": "0.65 eV, 194% of their mean size (0.08 eV without RPBE)", "signs": "differ, but only by RPBE's"}, "clean": {"rev-vdW-DF2": -0.5, "r²SCAN+rVV10": -0.62, "optB88-vdW": -0.45, "RPBE": 0.09}}, "top_above_the_products_eV": {"covered": {"rev-vdW-DF2": 1.61, "r²SCAN+rVV10": 1.75, "optB88-vdW": 1.59, "RPBE": 1.51, "range": "0.24 eV, 15% of their mean size (0.16 eV without RPBE)"}, "clean": {"rev-vdW-DF2": 1.42, "r²SCAN+rVV10": 1.5, "optB88-vdW": 1.45, "RPBE": 1.45}}, "reaction_energy_eV": {"covered": {"rev-vdW-DF2": -0.75, "r²SCAN+rVV10": -0.84, "optB88-vdW": -0.71, "RPBE": -0.57, "range": "0.27 eV, 38% of their mean size (0.13 eV without RPBE)", "signs": "agree"}, "clean": {"rev-vdW-DF2": -0.58, "r²SCAN+rVV10": -0.64, "optB88-vdW": -0.56, "RPBE": -0.51}}, "rise_of_the_top_from_the_clean_face_eV": {"rev-vdW-DF2": 0.15, "r²SCAN+rVV10": 0.2, "optB88-vdW": 0.11, "RPBE": 0.14, "range": "0.09 eV, 60% of their mean size (0.09 eV without RPBE)", "signs": "agree"}, "rates": {"about": "By transition-state theory, at kT/h over the highest in free energy of the top and the two sides, with no tunnelling, diffusion or count of equivalent paths. Where two fragments meet, a constant is per site, and is to be multiplied by both coverages. The adsorbate's atoms vibrate harmonically on a rigid slab, with imaginary modes and those under 50 cm⁻¹ raised to that, which understates the entropy of what is loosely bound. They leave out the layer's own vibrations and the entropy of its arrangements.", "°C": [200, 300, 400], "forward": {"rev-vdW-DF2_zero_point_change_to_the_top_eV": -0.17, "rev-vdW-DF2_prefactor_over_the_top_at_300_°C_per_s": "2.7e+12", "log10_rate_constant_per_s": {"rev-vdW-DF2": [5.1, 6.4, 7.3], "r²SCAN+rVV10": [4.5, 5.9, 6.9], "optB88-vdW": [4.8, 6.2, 7.2], "RPBE": [4.2, 5.7, 6.7], "range": [0.9, 0.7, 0.6], "range_without_RPBE": [0.6, 0.5, 0.4]}}, "backward": {"rev-vdW-DF2_zero_point_change_to_the_top_eV": -0.01, "rev-vdW-DF2_prefactor_over_the_top_at_300_°C_per_s": "1.2e+13", "log10_rate_constant_per_s": {"rev-vdW-DF2": [-4.0, -0.9, 1.2], "r²SCAN+rVV10": [-5.5, -2.2, 0.1], "optB88-vdW": [-3.7, -0.8, 1.3], "RPBE": [-2.9, -0.1, 1.9], "range": [2.6, 2.1, 1.8], "range_without_RPBE": [1.8, 1.4, 1.2]}}, "from_the_gas": {"about": "Of an ideal gas that is trapped at every collision, and then either leaves or takes this step, on 15 sites a nm². It assumes a free way to where the path begins, which may be a ready hole in the layer, so the real chance may be orders of magnitude lower.", "collisions_per_site_and_s_at_10_Pa": [20000.0, 18000.0, 16000.0], "log10_chance_per_collision_if_the_way_in_is_free": {"rev-vdW-DF2": [0.0, -0.1, -0.2], "r²SCAN+rVV10": [0.0, 0.0, -0.1], "optB88-vdW": [0.0, -0.1, -0.2], "RPBE": [-4.7, -4.3, -4.0], "range": [4.7, 4.3, 3.9], "range_without_RPBE": [0.0, 0.1, 0.1]}}}, "in_rev-vdW-DF2": {"apart": {"NH3*": "N to 1 Ru", "H*": "H to 2 Ru", "NH2*": "N to 2 Ru"}, "along_the_path": {"before": {"eV_against_the_top_on_the_structures_mesh": -0.49, "parting_N1–H2_Å": 1.03, "bonded": "N to 1 Ru"}, "top": {"eV_against_the_top_on_the_structures_mesh": 0.0, "parting_N1–H2_Å": 1.4, "bonded": "N to 2 Ru; H to 1 Ru"}, "after": {"eV_against_the_top_on_the_structures_mesh": -1.42, "parting_N1–H2_Å": 2.81, "bonded": "N to 2 Ru; H to 2 Ru"}}, "at_the_top": {"bonds_to_the_slab_Å": {"N1–Ru(s)": [2.16, 2.24], "H2–Ru(s)": [1.72]}, "own_bonds_Å": {"N1–H3": 1.02, "N1–H4": 1.03}, "bader_charge_e": -0.14, "bader_charges_e": {"N1": -1.0, "H2": 0.09, "H3": 0.38, "H4": 0.39}, "work_function_eV": {"the_layer_alone": 4.07, "with_it": 3.92}, "wavenumbers_cm-1": "1171i 77 238 352 439 577 911 1019 1466 1647 3326 3425", "to_the_nearest_spectators_Å": ["N1–H(l) 2.60"], "structure_Å": "N1 0.00 0.00 1.55; H2 0.54 -1.29 1.47; H3 0.50 0.34 2.38; H4 -0.94 -0.32 1.82; Ru(s) -0.13 1.36 -0.12; Ru(s) 1.14 -0.98 -0.11; H(l) -1.37 1.87 2.74"}}, "notes": ["Some of the clean face's values are from a cell of another width."], "doubts": ["The barrier to getting through the layer from the gas has no estimate here, and may be what limits this step."], "run_times": ["a search for a fragment's layers with the learned potential PET-MAD (220 atoms): 4,286 s on 16 vCPUs (AMD EPYC).", "anneals by molecular dynamics, and relaxations with a learned potential, and not DFT (124 atoms): 98 s on one shared H100.", "relaxations with a learned potential, and not DFT (124 atoms): 2 s on one shared H100.", "rev-vdW-DF2 relaxation of a slab in our DFT code, 6 runs (124 atoms): 366 to 1,110 s each on 16 vCPUs (AMD EPYC, Intel Xeon).", "rev-vdW-DF2 single point on a slab in our DFT code, with a search for lower electronic states, 3 runs (124 to 128 atoms): 75 to 1,983 s each on 16 vCPUs (AMD EPYC, Intel Xeon).", "a search for a fragment's poses with the learned potential PET-MAD (104 atoms): 125 s on 16 vCPUs (Intel Xeon).", "a search for a step's saddles with the learned potential PET-MAD, 2 runs (104 to 128 atoms): 1,583 to 1,867 s each on 16 vCPUs (AMD EPYC, Intel Xeon).", "a search for a fragment's poses among spectators with the learned potential PET-MAD (128 atoms): 513 s on 16 vCPUs (AMD EPYC).", "rev-vdW-DF2 search for a saddle and its ends in our DFT code, with the learned potential PET-MAD choosing the steps (128 atoms): 4,382 s on 16 vCPUs (Intel Xeon).", "r²SCAN+rVV10 single point on a slab in our DFT code, with a search for lower electronic states, 2 runs (124 to 128 atoms): 368 to 433 s each on 16 vCPUs (AMD EPYC, Intel Xeon).", "optB88-vdW single point on a slab in our DFT code, with a search for lower electronic states, 2 runs (124 to 128 atoms): 65 to 170 s each on 16 vCPUs (AMD EPYC, Intel Xeon).", "RPBE single point on a slab in our DFT code, with a search for lower electronic states, 2 runs (124 to 128 atoms): 128 to 129 s each on 16 vCPUs (Intel Xeon).", "rev-vdW-DF2 force constants of an adsorbate by finite differences in our DFT code (128 atoms): 1,288 s on 16 vCPUs (Intel Xeon)."]}